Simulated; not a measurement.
{"formula": "C17H15BrO4", "space_group": "P-1", "property": "orbital make-up of the electronic states", "method": {"name": "r²SCAN+rVV10, with Löwdin's projections of the states", "program": "our DFT code", "known_error": "In our tests on 61 crystals, our DFT code and VASP agreed within 0.05 eV on a centre and 1 point on a share nine times in ten, but another choice of orbitals often changes a share by 10 to 60% of itself, and typically moves a centre by 0.1 eV, or by 0.3 for an early metal's d and 0.7 for a metal's p."}, "notes": ["Our DFT code projects the states on free atoms' orbitals, made orthogonal by Löwdin's method, and our own script averages over energy, so counts and shares are approximate.", "A shell's centre is the mean energy of the middle 80% of its filled states, over all its element's atoms, and its marks are the means around their 10% and 90% points. Its count includes its share of the bonds, so a formally empty shell has one too.", "What a shell has below the lowest energy that is counted, as in the 2s bands of N, O and F, is left out, so its count can be short.", "Energies are from the valence-band top, and states are counted down to −12 eV. A shell may have gaps between its marks, so its centre is a mean and needn't be a level. Weight in a distant band can pull a mark far out, and the centre too.", "The shares of the highest filled and the lowest empty state are means over any states that are degenerate with them. Those within 0.3 eV can differ, since a flatter band nearby can outweigh that state.", "The rest of the states lies in shells that aren't named, such as most elements' outer s, or in no orbital, as between the atoms.", "These states are calculated without spin–orbit coupling, which would split Br 4p.", "The remaining notes are on the crystal's structure and ground state.", "In a crystal of molecules, the gap in r²SCAN+rVV10 was typically 35 to 45% narrower than by G₀W₀ in our tests."], "values": {"filled_shells": {"C 2p": {"electrons_per_atom": 2.8, "centre_eV": -4.49, "lower_mark_eV": -9.1, "upper_mark_eV": -0.6}, "H 1s": {"electrons_per_atom": 0.7, "centre_eV": -5.21, "lower_mark_eV": -9.8, "upper_mark_eV": -1.9}, "O 2p": {"electrons_per_atom": 4.5, "centre_eV": -3.62, "lower_mark_eV": -8.5, "upper_mark_eV": -0.5}, "Br 4p": {"electrons_per_atom": 5.0, "centre_eV": -1.87, "lower_mark_eV": -5.0, "upper_mark_eV": -0.3}}, "shares_within_0.3_eV_of_the_valence_band_top_percent": {"C 2p": 63, "O 2p": 18, "Br 4p": 15, "H 1s": 2, "the rest": 1}, "shares_within_0.3_eV_of_the_conduction_band_bottom_percent": {"C 2p": 76, "O 2p": 17, "Br 4p": 2, "H 1s": 1, "the rest": 5}, "shares_of_the_highest_filled_state_percent": {"C 2p": 47, "O 2p": 35, "Br 4p": 15, "H 1s": 2, "the rest": 1}, "shares_of_the_lowest_empty_state_percent": {"C 2p": 76, "O 2p": 13, "Br 4p": 3, "H 1s": 1, "the rest": 6}}, "structure": {"cell": {"a": 7.874, "b": 9.901, "c": 10.303, "alpha": 112.35, "beta": 90.42, "gamma": 93.51}, "sites": [["C", "2i", 0.0539, 0.4012, 0.1628], ["C", "2i", 0.0655, 0.2503, 0.1105], ["C", "2i", 0.0907, 0.8516, 0.3721], ["C", "2i", 0.1439, 0.6507, 0.1682], ["C", "2i", 0.1584, 0.488, 0.1124], ["C", "2i", 0.18, 0.185, 0.0063], ["C", "2i", 0.2174, 0.3811, 0.4819], ["C", "2i", 0.225, 0.5309, 0.516], ["C", "2i", 0.2536, 0.9293, 0.3502], ["C", "2i", 0.2713, 0.4223, 0.007], ["C", "2i", 0.2818, 0.2712, 0.9538], ["C", "2i", 0.2867, 0.8737, 0.1943], ["C", "2i", 0.3045, 0.1643, 0.5293], ["C", "2i", 0.3079, 0.3232, 0.5633], ["C", "2i", 0.3249, 0.6211, 0.6317], ["C", "2i", 0.408, 0.4163, 0.679], ["C", "2i", 0.4177, 0.5664, 0.7138], ["H", "2i", -0.0154, 0.184, 0.1514], ["H", "2i", -0.0185, 0.8784, 0.3212], ["H", "2i", 0.0358, 0.5479, 0.7568], ["H", "2i", 0.0386, 0.6806, 0.1157], ["H", "2i", 0.0679, 0.8797, 0.4832], ["H", "2i", 0.1415, 0.3089, 0.3913], ["H", "2i", 0.1575, 0.5769, 0.4524], ["H", "2i", 0.1892, 0.0673, 0.9653], ["H", "2i", 0.1835, 0.9005, 0.1375], ["H", "2i", 0.3502, 0.4898, 0.9668], ["H", "2i", 0.3594, 0.9071, 0.406], ["H", "2i", 0.3679, 0.2215, 0.8701], ["H", "2i", 0.4077, 0.9204, 0.174], ["H", "2i", 0.4814, 0.3698, 0.7393], ["H", "2i", 0.4972, 0.6389, 0.8021], ["O", "2i", 0.1105, 0.6983, 0.3128], ["O", "2i", 0.2392, 0.0847, 0.3989], ["O", "2i", 0.2968, 0.7192, 0.1449], ["O", "2i", 0.3558, 0.11, 0.6085], ["Br", "2i", 0.3346, 0.8259, 0.6744]], "relaxed_in": "r²SCAN+rVV10", "starting_structure": "a measured one from the Crystallography Open Database"}, "ground_state": {"method": "r²SCAN+rVV10", "program": "our DFT code", "energy_above_hull_meV_per_atom": 231, "magnetic_order": "none"}, "notes_on_the_results": {"notes": ["The remaining notes are on the crystal's structure and ground state.", "Its volume ends 7% smaller than in the measured structure from which it began. The calculation leaves out thermal and zero-point expansion."]}, "run_times": {"this_property": ["Our DFT code, r²SCAN+rVV10 single point with density of states (74 atoms, 36 k-points, 252-point k-mesh for the density of states): 4.6 min on 16 vCPUs (Intel Xeon)."]}}